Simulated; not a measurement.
{"material": "amorphous SiO₂/largely crystalline HfO₂ with an oxide layer of 75% Zr and 25% Ti", "family": "dipole layers between amorphous silica and largely crystalline hafnia", "design": {"dopant": "Zr", "codopant": "Ti", "share": 25}, "added_cations_1e14_per_cm2": {"Ti": 1.81, "Zr": 5.44}, "method": "Learned potentials made this structure. NEP89 quenched the two films, and PET-MAD relaxed them, and then, with every mass set to 25 u, melted the middle of the stack at 5000 K, held it at 3200 K for 4.5 ps, cooled it to 1400 K in 9 ps and then to 100 K, and relaxed it. r²SCAN at 500 eV (PAW, Γ point, dipole correction) then relaxed it for up to 12 steps, towards 0.12 eV/Å. Atoms tagged 0 stayed where the potentials put them, and those tagged 2 moved as one body. The undoped stacks' and crystalline oxides' values were calculated beforehand in the DFT code, with the same PAW files. A threshold shift is the vacuum step of a blank, which is the same stack with a layer of HfO₂, less this stack's.", "check_against_measurements": "This method missed its check: for six elements, differences between mean shifts were 0.32 V off, where 0.25 was allowed and predicting no change gives 0.44. That supports a large change's direction, and not its size. The other quantities are unchecked. Measured with Ti alone, in other stacks: about +0.25 V for 1 nm of its oxide (Maeng et al., Applied Physics Letters 96, 082905, 2010). No measured shift was compared for Zr.", "limits": "There is no silicon channel, gate metal or fixed charge, and the layer was put at the interface by hand. The potentials have no explicit long-range electrostatics. PET-MAD's energies favour large dipoles more than r²SCAN's do, so it probably exaggerates differences between layers. The slab's free faces can set its gap. The melt's height is fixed by an assumed volume for each oxide, which the added thickness mostly repeats.", "note": "This is one small glass. Its step scatters from glass to glass by 0.6 to 1.2 V, depending on the layer, so only the mean of many is a prediction. A state's shares are as the DFT code divides it among the atoms, and another division would give other shares.", "zero_of_the_shifts": "The blank only adds HfO₂ to HfO₂, which should shift nothing, yet its vacuum step lies 0.26 ± 0.05 V from that of the stack with no layer, for an unknown cause. So the zero of these shifts is unsure by about that much, and those from the blank were mostly more negative than the measured ones. This layer's mean shift is negative from the blank and positive from the stack with no layer, so the calculation doesn't show which way it moves a threshold.", "threshold_shift_of_all_cells_V": {"mean": -0.047, "standard_error": 0.061, "cells": 127, "mean_from_the_stack_with_no_layer": 0.218}, "r2SCAN": {"vacuum_step_hafnia_less_silica_eV": -0.42, "slab_gap_eV": 2.717, "highest_filled_state_shares": {"O": 0.95, "Si": 0.0, "Hf": 0.05, "Zr": 0.0, "Ti": 0.0}, "lowest_empty_state_shares": {"O": 0.22, "Si": 0.0, "Hf": 0.05, "Zr": 0.04, "Ti": 0.69}, "threshold_shift_V": -1.402, "largest_force_left_eV_per_angstrom": 0.11, "dopants": {"Ti": {"effective_coordination_number": 4.18, "oxygen_bond_angstrom": 1.832, "share_of_its_oxygens_on_Si": 0.11, "share_of_its_oxygens_on_Hf": 0.67}, "Zr": {"effective_coordination_number": 5.07, "oxygen_bond_angstrom": 2.069, "share_of_its_oxygens_on_Si": 0.35, "share_of_its_oxygens_on_Hf": 0.52}}, "Si_O_Si_bridges": 43, "oxygens_on_one_Si": 10, "O_O_bonds": 0}, "structure_from_the_learned_potentials": {"cell_angstrom": [10.5, 10.5, 29.0], "elements": "O O Si O O O O O O Si Si Si Si O O Si O Si O O O Si Si O O Si O O Si O O O O Si O Si Si O O Si O O O O O O O O Si O O O Si O O O O Si Si Si Si O Si Si O O O O O Si O O Hf O O Hf O Hf Hf O O O Hf Hf O O Hf O Hf O Hf O O O Hf O Hf O O O O O Hf O O O O O O O O O O O O O O O O Hf O O Hf Hf O O O Hf O O Hf Hf O O O Hf O O Hf Hf O Hf Hf Hf Zr Zr Ti O O Zr Zr O O O Ti O O O O O O O O Zr O Zr O O", "tags": "110010010100100011101110111010101001111001101001011001010110000100111010212121212121211122222212111112212222111211112111111211222211222212212122111111111111111111111111", "positions_angstrom": [[7.422, 0.39, 17.23], [4.492, 8.489, 9.828], [0.344, 5.976, 6.117], [9.718, 9.804, 5.306], [4.156, 2.05, 10.033], [4.152, 6.838, 7.804], [7.251, 0.693, 5.19], [9.714, 4.608, 10.654], [0.529, 8.757, 7.424], [8.305, 9.88, 10.649], [0.458, 9.596, 8.796], [3.5, 6.407, 6.377], [5.825, 5.373, 11.647], [6.832, 5.11, 6.667], [0.654, 3.058, 7.849], [5.507, 4.121, 6.536], [7.036, 10.061, 9.671], [9.767, 7.968, 12.038], [7.924, 5.695, 9.022], [6.113, 8.684, 7.81], [1.729, 2.523, 10.154], [5.273, 3.14, 9.593], [8.65, 5.795, 10.467], [4.323, 5.068, 5.92], [0.477, 9.075, 12.025], [1.888, 9.36, 11.294], [5.193, 4.527, 10.422], [5.189, 3.599, 8.044], [0.563, 2.091, 9.136], [5.562, 2.706, 5.664], [7.389, 5.77, 11.486], [8.28, 10.356, 7.393], [8.077, 0.643, 11.634], [6.818, 10.139, 8.076], [4.544, 0.043, 5.274], [2.905, 1.887, 11.062], [4.208, 10.395, 16.383], [5.449, 9.23, 12.215], [9.586, 9.586, 9.715], [5.759, 1.071, 5.827], [3.595, 9.379, 7.424], [4.954, 6.702, 11.782], [6.062, 1.625, 12.784], [9.48, 6.137, 7.047], [3.788, 4.066, 15.275], [8.721, 3.647, 7.397], [3.735, 7.748, 5.415], [1.655, 9.054, 9.718], [0.486, 8.895, 5.79], [9.744, 2.133, 10.092], [9.628, 7.064, 10.688], [1.92, 6.02, 6.595], [4.563, 8.34, 8.228], [8.184, 3.108, 12.077], [1.916, 9.595, 5.346], [6.632, 2.39, 10.128], [0.292, 7.362, 5.221], [4.514, 8.2, 11.42], [7.15, 1.967, 11.609], [8.717, 0.44, 5.922], [3.476, 9.358, 5.796], [0.119, 4.393, 5.638], [10.071, 3.192, 6.633], [9.646, 3.169, 11.355], [9.642, 1.796, 5.92], [0.574, 0.648, 8.42], [2.971, 8.349, 11.925], [0.259, 2.978, 12.488], [0.141, 9.311, 15.125], [8.234, 5.179, 7.534], [8.331, 8.795, 11.902], [5.866, 0.78, 7.423], [6.566, 5.949, 22.283], [6.522, 8.372, 19.897], [4.818, 7.063, 21.992], [6.709, 6.959, 18.367], [6.565, 4.576, 23.755], [4.673, 4.379, 19.726], [1.319, 3.286, 23.383], [6.381, 5.719, 19.989], [3.068, 4.576, 23.754], [6.563, 0.42, 20.106], [8.318, 8.536, 23.379], [3.049, 1.67, 18.582], [1.32, 9.791, 21.797], [1.234, 5.809, 18.051], [8.335, 4.295, 19.682], [10.111, 3.296, 19.802], [3.066, 5.949, 22.281], [3.067, 9.826, 23.755], [10.068, 0.703, 22.279], [10.067, 4.579, 23.756], [3.068, 2.136, 23.81], [6.568, 7.385, 23.808], [2.973, 7.318, 17.728], [1.319, 4.54, 21.8], [10.057, 7.071, 18.426], [10.188, 5.74, 20.153], [4.959, 7.756, 17.891], [4.832, 0.152, 17.925], [5.62, 4.466, 12.98], [8.316, 4.541, 21.8], [8.318, 3.285, 23.383], [8.455, 5.76, 18.337], [10.068, 2.137, 23.807], [3.067, 7.385, 23.806], [4.818, 1.814, 21.993], [10.068, 7.388, 23.807], [1.347, 0.576, 18.443], [8.174, 8.427, 17.91], [3.03, 8.365, 19.436], [8.316, 9.79, 21.795], [7.209, 8.58, 14.911], [1.47, 3.173, 17.975], [3.228, 9.092, 16.394], [3.505, 0.543, 20.113], [8.317, 7.065, 21.992], [3.111, 5.683, 20.164], [3.73, 5.067, 17.708], [6.511, 1.616, 18.584], [9.84, 8.342, 19.876], [6.58, 3.219, 19.879], [10.205, 1.787, 18.451], [6.567, 0.7, 22.283], [9.912, 0.734, 16.691], [3.051, 3.158, 19.963], [10.067, 9.829, 23.749], [1.319, 8.536, 23.379], [4.817, 9.787, 21.798], [1.319, 1.817, 21.992], [8.286, 9.484, 19.756], [1.381, 4.518, 19.689], [4.818, 4.538, 21.798], [6.568, 2.135, 23.809], [6.568, 9.826, 23.754], [4.818, 8.533, 23.382], [9.519, 7.231, 16.282], [8.317, 1.816, 21.992], [3.067, 0.7, 22.284], [2.037, 4.531, 16.335], [1.317, 7.065, 21.991], [4.664, 9.332, 19.696], [10.066, 5.951, 22.284], [4.818, 3.284, 23.381], [7.976, 1.973, 15.852], [4.752, 2.955, 13.772], [0.193, 3.477, 14.267], [0.615, 5.129, 14.923], [9.451, 0.649, 19.839], [0.518, 7.241, 15.085], [6.525, 9.967, 13.702], [2.456, 0.368, 11.428], [8.261, 2.725, 17.968], [9.085, 3.293, 15.008], [5.117, 4.158, 16.63], [1.383, 2.782, 15.329], [6.098, 2.816, 15.576], [3.303, 2.593, 12.467], [3.031, 1.048, 16.46], [6.236, 5.412, 16.998], [2.365, 6.571, 15.846], [9.976, 7.108, 13.353], [4.871, 2.838, 18.067], [1.292, 10.17, 16.596], [8.125, 0.441, 14.605], [8.64, 9.311, 16.031], [1.041, 8.367, 17.475], [5.122, 0.078, 15.074]]}, "structure_after_r2SCAN": {"cell_angstrom": [10.5, 10.5, 29.0], "elements": "O O Si O O O O O O Si Si Si Si O O Si O Si O O O Si Si O O Si O O Si O O O O Si O Si Si O O Si O O O O O O O O Si O O O Si O O O O Si Si Si Si O Si Si O O O O O Si O O Hf O O Hf O Hf Hf O O O Hf Hf O O Hf O Hf O Hf O O O Hf O Hf O O O O O Hf O O O O O O O O O O O O O O O O Hf O O Hf Hf O O O Hf O O Hf Hf O O O Hf O O Hf Hf O Hf Hf Hf Zr Zr Ti O O Zr Zr O O O Ti O O O O O O O O Zr O Zr O O", "tags": "110010010100100011101110111010101001111001101001011001010110000100111010212121212121211122222212111112212222111211112111111211222211222212212122111111111111111111111111", "positions_angstrom": [[7.458, 0.514, 17.208], [4.481, 8.516, 9.821], [0.344, 5.976, 6.117], [9.718, 9.804, 5.306], [4.276, 2.05, 10.063], [4.152, 6.838, 7.804], [7.251, 0.693, 5.19], [9.72, 4.685, 10.543], [0.529, 8.757, 7.424], [8.314, 9.928, 10.632], [0.458, 9.596, 8.796], [3.5, 6.407, 6.377], [5.858, 5.432, 11.644], [6.832, 5.11, 6.667], [0.654, 3.058, 7.849], [5.507, 4.121, 6.536], [7.03, 10.09, 9.671], [9.789, 8.05, 12.011], [7.905, 5.756, 8.996], [6.113, 8.684, 7.81], [1.847, 2.528, 10.082], [5.34, 3.179, 9.597], [8.655, 5.878, 10.429], [4.323, 5.068, 5.92], [0.481, 9.18, 11.994], [1.913, 9.406, 11.282], [5.246, 4.573, 10.416], [5.189, 3.599, 8.044], [0.63, 2.093, 9.132], [5.562, 2.706, 5.664], [7.42, 5.847, 11.476], [8.28, 10.356, 7.393], [8.138, 0.716, 11.586], [6.818, 10.139, 8.076], [4.544, 0.043, 5.274], [2.99, 1.911, 11.048], [4.213, 10.537, 16.322], [5.454, 9.296, 12.184], [9.578, 9.6, 9.691], [5.759, 1.071, 5.827], [3.595, 9.379, 7.424], [4.974, 6.755, 11.768], [6.128, 1.73, 12.741], [9.48, 6.137, 7.047], [3.846, 4.218, 15.213], [8.721, 3.647, 7.397], [3.735, 7.748, 5.415], [1.662, 9.066, 9.716], [0.486, 8.895, 5.79], [9.846, 2.179, 10.121], [9.639, 7.14, 10.665], [1.92, 6.02, 6.595], [4.563, 8.34, 8.228], [8.282, 3.175, 12.07], [1.916, 9.595, 5.346], [6.74, 2.486, 10.096], [0.292, 7.362, 5.221], [4.518, 8.248, 11.416], [7.233, 2.055, 11.585], [8.717, 0.44, 5.922], [3.476, 9.358, 5.796], [0.119, 4.393, 5.638], [10.071, 3.192, 6.633], [9.725, 3.283, 11.317], [9.642, 1.796, 5.92], [0.574, 0.648, 8.42], [2.976, 8.386, 11.932], [0.374, 3.203, 12.425], [0.151, 9.458, 15.06], [8.234, 5.179, 7.534], [8.345, 8.862, 11.9], [5.866, 0.78, 7.423], [6.543, 6.146, 22.2], [6.532, 8.56, 19.825], [4.794, 7.259, 21.909], [6.716, 7.135, 18.307], [6.541, 4.773, 23.672], [4.657, 4.564, 19.652], [1.295, 3.482, 23.3], [6.356, 5.9, 19.912], [3.045, 4.773, 23.671], [6.552, 0.612, 20.03], [8.294, 8.732, 23.296], [3.052, 1.85, 18.501], [1.296, 9.987, 21.713], [1.244, 5.974, 17.983], [8.332, 4.455, 19.609], [10.113, 3.466, 19.727], [3.042, 6.146, 22.198], [3.043, 10.023, 23.672], [10.044, 0.899, 22.196], [10.044, 4.775, 23.673], [3.044, 2.332, 23.727], [6.544, 7.582, 23.725], [2.989, 7.476, 17.697], [1.295, 4.737, 21.716], [10.055, 7.238, 18.368], [10.177, 5.916, 20.067], [4.961, 7.907, 17.831], [4.853, 0.315, 17.844], [5.67, 4.536, 12.981], [8.292, 4.737, 21.717], [8.294, 3.482, 23.3], [8.446, 5.925, 18.276], [10.044, 2.334, 23.724], [3.043, 7.582, 23.723], [4.794, 2.011, 21.91], [10.044, 7.585, 23.724], [1.356, 0.748, 18.358], [8.195, 8.573, 17.852], [3.024, 8.577, 19.361], [8.292, 9.987, 21.712], [7.222, 8.68, 14.871], [1.472, 3.345, 17.89], [3.231, 9.239, 16.352], [3.513, 0.734, 20.02], [8.293, 7.262, 21.908], [3.097, 5.878, 20.064], [3.762, 5.231, 17.641], [6.505, 1.792, 18.506], [9.827, 8.518, 19.811], [6.573, 3.397, 19.786], [10.216, 1.958, 18.384], [6.543, 0.896, 22.2], [9.923, 0.892, 16.621], [3.038, 3.343, 19.881], [10.043, 10.025, 23.666], [1.295, 8.732, 23.296], [4.793, 9.984, 21.715], [1.295, 2.014, 21.909], [8.289, 9.673, 19.675], [1.367, 4.69, 19.616], [4.795, 4.735, 21.714], [6.544, 2.332, 23.726], [6.544, 10.023, 23.671], [4.794, 8.73, 23.298], [9.524, 7.384, 16.215], [8.293, 2.013, 21.908], [3.043, 0.896, 22.2], [2.086, 4.694, 16.277], [1.293, 7.262, 21.908], [4.671, 9.516, 19.634], [10.043, 6.147, 22.2], [4.795, 3.481, 23.298], [8.021, 2.074, 15.813], [4.797, 3.019, 13.768], [0.245, 3.647, 14.221], [0.595, 5.282, 14.953], [9.473, 0.829, 19.778], [0.56, 7.388, 15.061], [6.54, 10.053, 13.665], [2.514, 0.398, 11.409], [8.274, 2.877, 17.898], [9.158, 3.363, 14.976], [5.16, 4.324, 16.567], [1.484, 2.964, 15.228], [6.133, 2.924, 15.55], [3.358, 2.636, 12.45], [3.04, 1.192, 16.372], [6.257, 5.595, 16.913], [2.405, 6.728, 15.791], [10.047, 7.187, 13.311], [4.859, 3.002, 17.995], [1.305, 10.327, 16.532], [8.127, 0.544, 14.553], [8.662, 9.432, 15.976], [1.034, 8.518, 17.395], [5.131, 0.202, 15.009]]}, "run_times": ["melt and quench of 2 cells with the learned potential PET-MAD, 64 runs (168 atoms): 2,771 to 4,837 s each on 4 vCPUs (AMD EPYC, Intel Xeon).", "r²SCAN relaxation, 128 runs (168 atoms): 106 to 725 s each on 16 vCPUs (AMD EPYC, Intel Xeon).", "HSE06 single point, 4 runs (168 atoms): 511 to 561 s each on 16 vCPUs (AMD EPYC)."]}